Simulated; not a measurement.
{"formula": "Pd2CuAl3", "space_group": "P-3m1", "property": "plasma frequency and Fermi velocity", "method": {"name": "r²SCAN", "program": "The DFT code and BoltzTraP2 26.3.1", "known_error": "In our tests on 28 metals, its plasma frequencies missed the measured ones by 13% in the median and were mostly too high, most of all in the magnets Fe and FeSn, at 1.7 and 2.6 times the measured."}, "notes": ["BoltzTraP2 interpolated the bands from 724 irreducible k-points. The sums over the Fermi surface are at 300 K, without spin–orbit coupling. The plasma frequency is Drude's, unscreened. All electrons are taken to have one mean free path λ, which isn't calculated. Correlations that make electrons heavier are left out."], "values": {"plasma_frequency_eV": 6.86, "rms_fermi_velocity_1e5_m_per_s": 11.0, "resistivity_times_mean_free_path_1e-16_ohm_m2": 11.8, "lowest_plasma_frequency_eV": 5.84, "highest_plasma_frequency_eV": 7.31, "resistivity_times_mean_free_path_along_best_axis_1e-16_ohm_m2": 10.4, "resistivity_times_mean_free_path_along_worst_axis_1e-16_ohm_m2": 16.3}, "structure": {"cell": {"a": 4.271, "c": 5.24}, "sites": [["Pd", "2d", "1/3", "2/3", 0.3327], ["Cu", "1a", 0, 0, 0], ["Al", "1b", 0, 0, 0.5], ["Al", "2d", "1/3", "2/3", 0.8385]], "relaxed_in": "r²SCAN", "starting_structure": "a calculated one from the Alexandria database"}, "ground_state": {"method": "r²SCAN", "program": "dft", "energy_above_hull_meV_per_atom": 15, "magnetic_order": "none"}, "notes_on_the_results": {"notes": ["The plasma frequency is 7.31 eV in the ab plane and 5.84 along c, with a root mean square of 6.86. On their own k-mesh, these sums have 0.20 states per eV and atom at the Fermi level.", "The resistivity times λ is 10.4 × 10⁻¹⁶ Ω m² in the ab plane and 16.3 along c, with a harmonic mean of 11.8."]}, "run_times": {"this_property": ["r²SCAN single point with band energies, 4 runs (6 atoms, 486 k-points): from 9 s (bands at 101 k-points) to 16 s (bands at 320 k-points) on 4 vCPUs (AMD EPYC), summing to 47 s.", "r²SCAN single point with band energies (6 atoms, 486 k-points, bands at 724 k-points): 6 s on 16 vCPUs (AMD EPYC).", "BoltzTraP2, band interpolation and Boltzmann transport, 3 runs (6 atoms, 4 bands): from 7 s (101 irreducible k-points) to 9 s (724 irreducible k-points) on 4 vCPUs (AMD EPYC), summing to 23 s.", "Together these used 6.3 vCPU-minutes."]}}